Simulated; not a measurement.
{"formula": "K7BaY2B15O30", "space_group": "R32", "property": "point defect", "of": {"defect": "Be on B's site", "site": ["B", "9d", 0.7484, 0, 0]}, "method": {"name": "HSE06 supercell at one k-point, with the atoms held where r²SCAN left them after a search in PBEsol, and corrected for its size", "program": "VASP 6.6.1, with our DFT code for the band gap and the permittivities, and pydefect 0.10.1 for the correction", "known_error": "Only two deep acceptors' levels were checked, which were 0.06 and 0.13 eV deeper than measured; it binds localised holes less deeply than our study in r²SCAN, by up to 2 eV in the widest gaps."}, "notes": ["Only the nearest neighbours are listed, so longer bonds may be left out.", "The remaining notes are on the crystal's structure and ground state.", "The gap in r²SCAN is typically 20 to 30% too narrow, by our tests."], "caution": "Some of these results are doubtful; see the notes after them.", "structure": {"cell": {"a": 13.005, "c": 15.849}, "sites": [["K", "3a", 0, 0, 0], ["K", "9d", 0.4888, 0, 0], ["K", "9e", 0.4656, 0, 0.5], ["Ba", "3b", 0, 0, 0.5], ["Y", "6c", 0, 0, 0.2685], ["B", "9d", 0.7484, 0, 0], ["B", "18f", 0.0795, 0.544, 0.2874], ["B", "18f", 0.1006, 0.8711, 0.1297], ["O", "18f", 0.005, 0.8167, 0.0756], ["O", "18f", 0.0082, 0.4746, 0.2203], ["O", "18f", 0.0364, 0.5974, 0.3406], ["O", "18f", 0.0367, 0.1455, 0.6314], ["O", "18f", 0.0639, 0.1671, 0.1955]], "relaxed_in": "r²SCAN", "starting_structure": "a measured one from the Crystallography Open Database"}, "values": {"host_band_gap_eV": 6.18, "stable_charges": [0, -1], "further_charges_may_be_stable": true, "transition_levels": [{"charges": "0/-1", "above_valence_band_eV": 1.4, "below_conduction_band_eV": 4.78}]}, "ground_state": {"method": "r²SCAN", "program": "our DFT code", "energy_above_hull_meV_per_atom": 4, "magnetic_order": "none"}, "notes_on_the_results": {"notes": ["Charges from +1 to −1 were calculated, in a supercell of 110 atoms whose images lie 13.0 Å apart. There, at one mean-value k-point, away from Γ, VASP relaxed ten defect structures with PBEsol, and then, with r²SCAN, the best at each charge that the defect held. A relaxation stops, often at its first step in the second functional, once it is predicted to gain under 4 meV more in the first or 8 meV in the second, and that gain is counted. One that runs out of steps may have up to 50 meV left. The size correction (after Kumagai and Oba) uses a static permittivity of 6.3 to 7.7 by axis. Of three sites it is on the one that is lowest at a charge of −1, by 0.52 and 0.52 eV in PBEsol. Its other charges were started only there, and on another site its levels may differ.", "VASP then ran HSE06 on two of the defect's structures and on the perfect cell, with the atoms held. Those are the states that were stable in r²SCAN or might become so, and the hybrid hasn't tested any other charge. The valence-band top is the perfect cell's highest level, moved by r²SCAN's step from its k-point to the true top, and the gap of 6.2 eV is HSE06's by our DFT code.", "As the Fermi level rises through the gap, the defect's charge goes from 0 to −1. (0/−1) lies 1.40 eV above the valence-band top and 4.78 eV below the conduction-band bottom. No positive state was found to be stable in the gap (but no starting structure put a second hole into the first one's distortion).", "Counting from the valence-band top, the study from r²SCAN's energies, in the same gap, has (0/−1) at 2.42 eV. That study's energy at a charge of 0 isn't plain r²SCAN's, whose self-interaction tends to spread a carrier. The trapped hole's energy is taken from its orbital, as calculated in the same structure without that carrier.", "At a charge of −1, it has 4 O at 1.62 Å, where B had 4 O at 1.47 Å. At a charge of 0, with one unpaired electron and 87% of the atoms' spin on two O, it has 4 O at 1.55 to 1.66 Å, where B had 4 O at 1.47 Å.", "With self-interaction taken out, the study in r²SCAN traps a hole 2.42 eV from the valence-band top, at a charge of 0. Methods can differ by half an eV or more on such a carrier, even on one structure.", "HSE06 often makes so wide a gap too narrow, by a few tenths of an eV or, in the widest, by over 2 eV, so levels may lie further from one edge or both than is given, and one just inside the true gap may be missed."]}, "run_times": {"this_property": ["Our DFT code, r²SCAN single point (55 atoms, 3×3×3 k-mesh): 13 s on 16 vCPUs (Intel Xeon).", "Our DFT code, HSE06 single point (55 atoms, 2×2×2 k-mesh): 1.7 min on 16 vCPUs (AMD EPYC).", "Our DFT code, r²SCAN single point with band energies (55 atoms, 32 k-points, bands at 4 k-points): 26 s on 16 vCPUs (Intel Xeon).", "Our DFT code, r²SCAN DFPT Γ-point phonons, permittivity and Born charges with their ground state (55 atoms, 3×3×3 k-mesh, further k-points of its own for the field's response): 8.7 min on 16 vCPUs (Intel Xeon).", "pydefect, finite-size charge corrections, 17 runs: 1 to 3 s each on 4 vCPUs, summing to 35 s.", "Its runs, timed or not, include those on the perfect crystal, and the semilocal search for the defect's structures."]}}